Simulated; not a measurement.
{"formula": "Ti6Sn5", "space_group": "P6_3/mmc", "property": "a calculation that gave no result", "of": {"calculation": "a slab", "settings": {"faces": 3, "most_electrons": 2100, "hybrid_electrons": 1200, "states": true, "thickness": 12, "hybrid": false}, "face": "(0 0 0 1)", "cut": "1 of 2"}, "method": {"name": "a slab, for the crystal as relaxed in r²SCAN", "program": "dft"}, "notes": ["Those differ slightly, which adds to the error of any difference between the runs, and can by itself fail a check."], "caution": "The crystal's structure or ground state is in some doubt; see the notes after the results.", "structure": {"cell": {"a": 9.265, "c": 5.699}, "sites": [["Ti", "6g", 0.5, 0, 0], ["Ti", "6h", 0.1561, 0.3122, 0.25], ["Sn", "2a", 0, 0, 0], ["Sn", "2c", "1/3", "2/3", 0.25], ["Sn", "6h", 0.7954, 0.5908, 0.25]], "relaxed_in": "r²SCAN", "starting_structure": "a measured one from the Crystallography Open Database"}, "ground_state": {"method": "r²SCAN", "program": "dft", "energy_above_hull_meV_per_atom": 0, "magnetic_order": "antiferromagnetic", "kind_of_order_is_decided_in_this_method": false}, "notes_on_the_results": {"notes": ["The slab of (0 0 0 1) gave no values. A run needed more time or memory than it was given.", "The remaining notes are on the crystal's structure and ground state.", "Learned potentials relaxed some other structures of this formula and put them higher, and DFT didn't calculate them, so one may still be lower.", "The magnetic order is undecided, since the lowest states are too close to rank with confidence. DFT often gives a metal weak moments that the real one lacks, so this one's may not be real."]}, "run_times": {"this_calculation": ["The learned potential PET-OMat, first guess at the structure, which DFT may not use (44 atoms): 8 s on 4 vCPUs (AMD EPYC).", "The learned potential PET-OMat, screening and relaxations of candidate slabs, 3 runs (at most 96 atoms): from 97 s (1 face) to 2.3 min (5 faces) on 16 vCPUs (AMD EPYC), summing to 5.6 min.", "r²SCAN relaxation in a fixed cell, with its SCF unconverged, 5 runs (spin-polarised, cell with vacuum): from 34 min (44 atoms, 28 k-points) to 16 h (88 atoms, 21 k-points) on 16 vCPUs (AMD EPYC), summing to 39 h.", "r²SCAN relaxation in a fixed cell, out of memory, 2 runs (88 atoms, spin-polarised, cell with vacuum): 9 s (12 k-points) and 10 s (21 k-points) on 32 vCPUs (AMD EPYC).", "r²SCAN relaxation in a fixed cell, 2 runs (spin-polarised, cell with vacuum): 2.3 h (44 atoms, 28 k-points, 7 steps) and 2.8 h (88 atoms, 12 k-points, 9 steps) on 32 vCPUs (AMD EPYC).", "r²SCAN relaxation in a fixed cell (44 atoms, 28 k-points, spin-polarised, cell with vacuum, 6 steps): 52 min on 16 vCPUs (AMD EPYC).", "r²SCAN single point, 4 runs (44 atoms, spin-polarised): from 4.2 min (60 k-points, cell with vacuum) to 7.6 min (288 k-points) on 16 vCPUs (AMD EPYC), summing to 24 min.", "r²SCAN single point (88 atoms, 24 k-points, spin-polarised, cell with vacuum): 4.4 h on 32 vCPUs (AMD EPYC).", "Together these used 955 vCPU-hours."]}}